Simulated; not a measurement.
{"series": "Pt(acac)* + H* → Pt* + Hacac* (Hacac is acetylacetone (enol), C5H8O2) (acac is acetylacetonate, C5H7O2), on the clean faces of conductors", "what_changes": "the face", "about": "These values are gathered from the members' own records, and the series may have further members that aren't given here. A pair of members is compared in the methods that have both. The methods disagree on it if two put it in opposite orders, each by more than any stated margin, and it's otherwise too close to tell if one is within that margin. Signs are counted likewise. A percentage is null where the mean size is within the margin. Agreement between methods doesn't show that they're right.", "quantities": [{"quantity": "the reaction's energy, in eV", "methods_and_checks": ["Plane-wave PAW DFT. rev-vdW-DF2 made the structures and vibrations, from starts that learned potentials proposed, and r²SCAN+rVV10, optB88-vdW and RPBE are single points on those structures. optB88-vdW is close kin to rev-vdW-DF2, so their agreement shows little, and RPBE has no dispersion, so it binds large fragments too weakly. A star marks what is adsorbed. Each fragment is alone in its cell on a clean face, where a film that grows is crowded and rough. Energies are electronic, with no zero-point energy unless they say so. Against 9 binding energies of H, O and small molecules on Ru, Rh and Ir, derived from measurements, the mean absolute error was 0.33 eV (29% of the mean size) in rev-vdW-DF2, 0.49 (43%) in r²SCAN+rVV10, 0.33 (29%) in optB88-vdW and 0.29 (25%) in RPBE. In rev-vdW-DF2, all of them were too strong. RPBE's error is mostly that of NH₃ and two alkanes, which it binds too weakly or not at all. In rev-vdW-DF2, 7 differences between them of over 0.2 eV (0.61 on average) were 25% off, and 100% had the right sign. So rev-vdW-DF2 missed our pass mark (0.2 eV and 25%, with differences under 50% off and 85% right in sign). Trends between faces are barely tested. No measured case had a halogen, a precursor or a large ligand, or was on Mo or a compound. In all 26 whole reactions that were checked against tabulated enthalpies (of metal halides, carbonyls and RuO₄), all four methods put the way from the gaseous precursor to the film too far uphill, by a mean 1.6 to 1.9 eV a molecule (47% to 57% of the mean size). Their spread doesn't show this error, and how it's shared among the steps is unknown."], "members": [{"member": "Pt(111)", "rev-vdW-DF2": 0.28, "r²SCAN+rVV10": 0.17, "optB88-vdW": 0.36, "RPBE": 1.12}, {"member": "PtSi(011)", "rev-vdW-DF2": 1.02, "r²SCAN+rVV10": 1.2, "optB88-vdW": 1.02, "RPBE": 0.96}], "agreement": {"margin": 0.05, "all methods but RPBE": {"on_each_member's_sign": {"agree": 2, "disagree": 0}, "on_each_pair's_order": {"agree": 1, "disagree": 0}}, "all methods": {"on_each_member's_sign": {"agree": 2, "disagree": 0}, "on_each_pair's_order": {"agree": 0, "disagree": 1}}, "r²SCAN+rVV10 against rev-vdW-DF2": {"on_each_member's_sign": {"agree": 2, "disagree": 0}, "on_each_pair's_order": {"agree": 1, "disagree": 0}, "mean_difference": 0.035, "mean_absolute_difference_as_percent_of_the_mean_size": 22.3, "mean_absolute_difference_in_changes_between_members_as_percent_of_their_mean_size": 39.2}, "optB88-vdW against rev-vdW-DF2": {"on_each_member's_sign": {"agree": 2, "disagree": 0}, "on_each_pair's_order": {"agree": 1, "disagree": 0}, "mean_difference": 0.04, "mean_absolute_difference_as_percent_of_the_mean_size": 6.2, "mean_absolute_difference_in_changes_between_members_as_percent_of_their_mean_size": 10.8}, "RPBE against rev-vdW-DF2": {"on_each_member's_sign": {"agree": 2, "disagree": 0}, "on_each_pair's_order": {"agree": 0, "disagree": 1}, "mean_difference": 0.39, "mean_absolute_difference_as_percent_of_the_mean_size": 69.2, "mean_absolute_difference_in_changes_between_members_as_percent_of_their_mean_size": 121.6}}}, {"quantity": "the barrier, as the rise from the reactants to the highest of them, the top and the products, in eV", "methods_and_checks": ["Plane-wave PAW DFT. rev-vdW-DF2 made the structures and vibrations, from starts that learned potentials proposed, and r²SCAN+rVV10, optB88-vdW and RPBE are single points on those structures. optB88-vdW is close kin to rev-vdW-DF2, so their agreement shows little, and RPBE has no dispersion, so it binds large fragments too weakly. A star marks what is adsorbed. Each fragment is alone in its cell on a clean face, where a film that grows is crowded and rough. Energies are electronic, with no zero-point energy unless they say so. Against 15 barriers of small molecules on Ru, Rh, Ir and NiAl, derived from measurements (three are those of functionals that match molecular beams, one of them RPBE), the mean absolute error was 0.41 eV (46% of the mean size) in rev-vdW-DF2, 0.50 (55%) in r²SCAN+rVV10, 0.35 (39%) in optB88-vdW and 0.16 (18%) in RPBE. On average rev-vdW-DF2 put the 7 from the gas 0.56 eV (77%) too low, the 5 splittings on the surface 0.29 eV (31%) too low and the 3 recombinations 0.28 eV (22%) too high. In rev-vdW-DF2, 29 differences between them of over 0.2 eV (0.87 on average) were 58% off, and 86% had the right sign. So rev-vdW-DF2 missed our pass mark (0.2 eV and 25%, with differences under 50% off and 85% right in sign). RPBE met it. Trends between faces are barely tested. No measured case had a halogen, a precursor or a large ligand, or was on Mo or a silicide. In all 26 whole reactions that were checked against tabulated enthalpies (of metal halides, carbonyls and RuO₄), all four methods put the way from the gaseous precursor to the film too far uphill, by a mean 1.6 to 1.9 eV a molecule (47% to 57% of the mean size). Their spread doesn't show this error, and how it's shared among the steps is unknown."], "members": [{"member": "Pt(111)", "rev-vdW-DF2": 0.62, "r²SCAN+rVV10": 0.61, "optB88-vdW": 0.64, "RPBE": 1.48}, {"member": "PtSi(011)", "rev-vdW-DF2": 2.0, "r²SCAN+rVV10": 2.29, "optB88-vdW": 2.02, "RPBE": 1.58}], "agreement": {"margin": 0.05, "all methods but RPBE": {"on_each_member's_sign": {"agree": 2, "disagree": 0}, "on_each_pair's_order": {"agree": 1, "disagree": 0}}, "all methods": {"on_each_member's_sign": {"agree": 2, "disagree": 0}, "on_each_pair's_order": {"agree": 1, "disagree": 0}}, "r²SCAN+rVV10 against rev-vdW-DF2": {"on_each_member's_sign": {"agree": 2, "disagree": 0}, "on_each_pair's_order": {"agree": 1, "disagree": 0}, "mean_difference": 0.14, "mean_absolute_difference_as_percent_of_the_mean_size": 11.5, "mean_absolute_difference_in_changes_between_members_as_percent_of_their_mean_size": 21.7}, "optB88-vdW against rev-vdW-DF2": {"on_each_member's_sign": {"agree": 2, "disagree": 0}, "on_each_pair's_order": {"agree": 1, "disagree": 0}, "mean_difference": 0.02, "mean_absolute_difference_as_percent_of_the_mean_size": 1.5, "mean_absolute_difference_in_changes_between_members_as_percent_of_their_mean_size": 0.0}, "RPBE against rev-vdW-DF2": {"on_each_member's_sign": {"agree": 2, "disagree": 0}, "on_each_pair's_order": {"agree": 1, "disagree": 0}, "mean_difference": 0.22, "mean_absolute_difference_as_percent_of_the_mean_size": 48.9, "mean_absolute_difference_in_changes_between_members_as_percent_of_their_mean_size": 92.8}}}]}